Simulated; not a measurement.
{"formula": "Sc3Ni4P4", "space_group": "Immm", "property": "orbital make-up of the electronic states", "method": {"name": "r²SCAN, with Löwdin's projections of the states", "program": "our DFT code", "known_error": "In our tests on 61 crystals, our DFT code and VASP agreed within 0.05 eV on a centre and 1 point on a share nine times in ten, but another choice of orbitals often changes a share by 10 to 60% of itself, and typically moves a centre by 0.1 eV, or by 0.3 for an early metal's d and 0.7 for a metal's p."}, "notes": ["Our DFT code projects the states on free atoms' orbitals, made orthogonal by Löwdin's method, and our own script averages over energy, so counts and shares are approximate.", "A shell's centre is the mean energy of the middle 80% of its filled states, over all its element's atoms, and its marks are the means around their 10% and 90% points. Its count includes its share of the bonds, so a formally empty shell has one too.", "Energies are from the Fermi level, and states are counted down to −12 eV, or −17 for Sc 3d and P 3p. A shell may have gaps between its marks, so its centre is a mean and needn't be a level. Weight in a distant band can pull a mark far out, and the centre too.", "Densities of states are of both spins, and are converged to about 5%, except beside narrow peaks and in dips. Those at the Fermi level are averaged over about 0.1 eV, so beside a steep edge they take in its tail.", "The rest of the states lies in shells that aren't named, such as most elements' outer s, or in no orbital, as between the atoms. Most metals' empty p shells aren't projected on, so their neighbours' counts and shares take in part of that weight.", "The d shell of Sc is wide enough to take in part of the neighbours' states, so its weight in the filled states and at the Fermi level can be too high."], "structure": {"cell": {"a": 3.758, "b": 6.318, "c": 12.347}, "sites": [["Sc", "2a", 0, 0, 0], ["Sc", "4j", 0.5, 0, 0.3746], ["Ni", "8l", 0, 0.3023, 0.3262], ["P", "4h", 0, 0.1983, 0.5], ["P", "4i", 0, 0, 0.2174]], "relaxed_in": "r²SCAN", "starting_structure": "a calculated one from the Alexandria database"}, "values": {"filled_shells": {"Sc 3d": {"electrons_per_atom": 2.1, "centre_eV": -3.09, "lower_mark_eV": null, "upper_mark_eV": -0.6}, "Ni 3d": {"electrons_per_atom": 8.9, "centre_eV": -2.5, "lower_mark_eV": -4.6, "upper_mark_eV": -1.1}, "P 3p": {"electrons_per_atom": 3.9, "centre_eV": -4.91, "lower_mark_eV": -7.0, "upper_mark_eV": -1.7}}, "states_at_the_fermi_level_per_eV_per_atom": 0.29, "mean_states_per_eV_per_atom_in_ranges_from_the_fermi_level": {"−1.5 to 0 eV": 0.56, "−0.3 to 0 eV": 0.37, "0 to 0.3 eV": 0.26, "0 to 1.5 eV": 0.42}, "shares_at_the_fermi_level_percent": {"Ni 3d": 46, "Sc 3d": 28, "P 3p": 19, "the rest": 6}, "states_at_the_fermi_level_per_eV_per_atom_of_its_element": {"Sc 3d": 0.3, "Ni 3d": 0.37, "P 3p": 0.16}}, "ground_state": {"method": "r²SCAN", "program": "our DFT code", "energy_above_hull_meV_per_atom": 8, "magnetic_order": "none"}, "notes_on_the_results": {"notes": ["Part of Sc 3d lies far down, among the s bands, which pull its lower mark down to −8.6 eV, so that isn't given as a value.", "Within 1.5 eV of the Fermi level the density of states, per eV and atom and averaged over about 0.1 eV, is highest (0.89) at −1.25 eV. Within 1.5 eV of the Fermi level it is lowest (0.25) at +0.15 eV."]}, "run_times": {"this_property": ["Our DFT code, r²SCAN single point with density of states (11 atoms, 10×10×10 k-mesh, 18×18×18 k-mesh for the density of states): 55 s on 16 vCPUs (AMD EPYC)."]}}